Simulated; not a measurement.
{"formula": "KPrSiS4", "space_group": "P2_1", "property": "lattice thermal conductivity", "of": {"temperature_K": 600}, "method": {"name": "the phonons' Boltzmann equation with three-phonon, four-phonon and isotope scattering, and wave-like tunnelling between branches, on forces from r²SCAN+rVV10", "program": "Our DFT code, phono3py 4.13 and FourPhonon 1.3, with our own scripts for the force constants", "known_error": "In our test of r²SCAN near 300 K on 7 crystals with such strongly damped phonons, it was typically a factor of 1.4 from the measured value, and mostly too low."}, "notes": ["The crystal is taken as perfectly ordered, and any mixing of its elements on one kind of site, as in a solid solution, would usually lower the conductivity, and greatly if their masses differ widely.", "The conductivity is a mean over directions, for the perfect lattice as it is at 0 K, whether or not that survives to this temperature.", "The force constants were fitted to the forces in 142 randomly displaced supercells, with Born charges found by perturbation theory in our DFT code with r²SCAN.", "The strongest bonds set the cubic forces' share, which says little of a loosely held atom.", "The carriers' medians are weighted by the heat that each mode carries, and that of the free path needn't be the product of the other two. These medians follow whichever modes still carry the heat, so more scattering can raise them.", "Branches are counted from the lowest at each wavevector.", "The phonons' mesh has 567 wavevectors, and a listed mode's share of the heat is that of all its equivalent wavevectors together. The modes nearest Γ also stand for the longer waves that the mesh misses, so their shares, and those of the lowest frequencies, depend on the mesh. The four-phonon rates are sampled at random, so the lifetime and share of a mode that is scattered mostly that way can be far off.", "Tunnelling between branches is in the conductivity, and is left out of the shares of the heat and of the medians.", "The 4f levels of Pr, which scatter phonons and hold heat in a real crystal, are left out.", "An element's sites are numbered in the order in which the structure lists them.", "Wavevectors q are in the reciprocal axes of the conventional cell.", "Our tests of these vibrations against measurement had no crystal with a partly filled 4f shell in the core.", "The remaining notes are on the crystal's structure and ground state.", "Pr is calculated as trivalent, with its 4f electrons held in the core, so their moment and levels are left out. Its PAW file is pslibrary's, regenerated with an added f projector that was set by agreement with VASP.", "The gap in r²SCAN+rVV10 is usually too narrow, but the 4f levels that are left out, above all Pr's and Tb's, can really lie inside a wide gap, and make the real one narrower still."], "caution": "Some of these results are doubtful; see the notes after them.", "structure": {"cell": {"a": 6.523, "b": 6.617, "c": 8.574, "beta": 107.72}, "sites": [["K", "2a", 0.2223, 0, 0.4324], ["Pr", "2a", 0.2706, 0.0132, 0.9487], ["Si", "2a", 0.2864, 0.4885, 0.1879], ["S", "2a", 0.0917, 0.4878, 0.3423], ["S", "2a", 0.1018, 0.456, 0.9367], ["S", "2a", 0.4834, 0.7506, 0.2221], ["S", "2a", 0.4847, 0.75, 0.7655]], "relaxed_in": "r²SCAN+rVV10", "starting_structure": "a calculated one from the Open Quantum Materials Database"}, "values": {"conductivity_W_per_m_K": 0.56, "conductivity_by_axis_W_per_m_K": {"a": 0.61, "b": 0.67, "c": 0.43}, "principal_conductivities_W_per_m_K": [0.38, 0.61, 0.67], "isotopically_pure_conductivity_W_per_m_K": 0.56, "conductivity_in_100_nm_grains_W_per_m_K": 0.51, "conductivity_by_axis_within_one_100_nm_grain_W_per_m_K": {"a": 0.55, "b": 0.62, "c": 0.38}, "frequency_below_which_heat_is_carried_in_100_nm_grains_cm-1": {"50%": 36, "90%": 213}, "percent_of_heat_by_the_lowest_three_branches_in_100_nm_grains": 75, "lattice_thermal_diffusivity_mm2_per_s": 0.35, "isochoric_heat_capacity_MJ_per_m3_K": 1.59, "heat_carriers": {"median_free_path_nm": 6.4, "median_speed_km_per_s": 2.0, "median_lifetime_ps": 3.0, "percent_of_heat_capacity_that_carries_half_the_heat": 0.69}, "frequency_below_which_heat_is_carried_cm-1": {"50%": 32, "90%": 193}, "percent_of_heat_by_frequency_cm-1": {"0 to 50": 72, "50 to 100": 11, "100 to 150": 3, "150 to 200": 5, "200 to 250": 2, "250 to 300": 2, "300 to 350": 0, "over 350": 5}, "percent_of_heat_by_branch": {"1": 28, "2": 26, "3": 24, "4": 2, "5": 0, "6": 1, "7 to 42": 19}, "modes_that_carry_the_most_heat": [{"branch": 3, "at": "q = (1/9, 0, 0)", "equivalent_wavevectors": 2, "frequency_cm-1": 24, "speed_km_per_s": 4.3, "lifetime_ps": 12, "percent_of_heat": 4.7}, {"branch": 3, "at": "q = (0, 1/9, 0)", "equivalent_wavevectors": 2, "frequency_cm-1": 24, "speed_km_per_s": 4.0, "lifetime_ps": 10, "percent_of_heat": 3.2}, {"branch": 3, "at": "q = (0, 0, 1/7)", "equivalent_wavevectors": 2, "frequency_cm-1": 21, "speed_km_per_s": 3.4, "lifetime_ps": 8.5, "percent_of_heat": 2.0}, {"branch": 1, "at": "q = (1/9, 1/9, 0)", "equivalent_wavevectors": 4, "frequency_cm-1": 17, "speed_km_per_s": 2.2, "lifetime_ps": 12, "percent_of_heat": 1.9}, {"branch": 2, "at": "q = (1/9, 0, 0)", "equivalent_wavevectors": 2, "frequency_cm-1": 14, "speed_km_per_s": 2.8, "lifetime_ps": 12, "percent_of_heat": 1.9}, {"branch": 2, "at": "q = (0, 0, 1/7)", "equivalent_wavevectors": 2, "frequency_cm-1": 14, "speed_km_per_s": 2.5, "lifetime_ps": 15, "percent_of_heat": 1.8}, {"branch": 3, "at": "q = (0, 1/9, 1/7)", "equivalent_wavevectors": 4, "frequency_cm-1": 28, "speed_km_per_s": 3.2, "lifetime_ps": 5.0, "percent_of_heat": 1.8}, {"branch": 2, "at": "q = (1/9, 1/9, 0)", "equivalent_wavevectors": 4, "frequency_cm-1": 21, "speed_km_per_s": 2.6, "lifetime_ps": 7.5, "percent_of_heat": 1.8}], "heat_capacity_weighted_anharmonic_linewidth_percent_of_frequency": 7.3, "cubic_forces_at_classical_thermal_displacements_percent_of_harmonic": 25, "four_phonon_percent_of_heat_carrying_phonons_scattering": 16, "tunnelling_percent_of_conductivity": 32}, "ground_state": {"method": "r²SCAN+rVV10", "program": "our DFT code", "energy_above_hull_meV_per_atom": 0, "magnetic_order_without_4f_moments": "none"}, "notes_on_the_results": {"notes": ["The direction of the lowest principal value lies 8° from the normal to a and b.", "The conductivity would be 15% higher without four-phonon scattering, and unchanged in the relaxation-time approximation.", "Our own correction for the longest sound waves, which phono3py's mesh samples poorly, gives 10% of the conductivity.", "The grains' walls are taken to scatter every phonon. The conductivity in grains includes 0.18 W/(m K) of tunnelling, which was calculated again with the walls' scattering added to the modes' widths. The values by axis within one grain include tunnelling.", "Tunnelling isn't calculated again for the mean values without four-phonon scattering and with one isotope of each element, but is held at 0.18 W/(m K).", "By the fitted force constants, the lowest optical mode at Γ is 74 cm⁻¹, with 36% of its kinetic energy on K, 34% on Pr and 29% on S (13% on S2); and the lowest mode of the waves that double the cell, at q = (0, 0, 1/2), is 27 cm⁻¹, moving the atoms mostly along b, with 51% of its kinetic energy on Pr and 38% on S (10% on S2). Under 40 cm⁻¹ the fit can be off by tens of cm⁻¹, and can hide a weak instability. A mode can be low because its atoms are heavy, so these shares needn't show which atom is held most loosely.", "At 600 K its phonons are strongly damped. Heat then also shifts their frequencies, which is left out, and can change the value by a third or more.", "A separate calculation of its harmonic spectrum, by frozen waves, found no imaginary mode at its own wavevectors."]}, "run_times": {"this_property": ["Drawing of randomly displaced supercells: 3 s on 4 vCPUs (AMD EPYC).", "Our DFT code, r²SCAN+rVV10 single point, 146 runs: from 7 s (42 atoms, 2×2×2 k-mesh) to 27 s (70 atoms, 12 k-points) on 16 vCPUs (AMD EPYC), summing to 33 min.", "Our DFT code, r²SCAN DFPT permittivity and Born charges with their ground state (14 atoms, 48 k-points, 128-point k-mesh for the field's response in a reduced basis, 384-point k-mesh for the sum of the electric susceptibility): 1.9 min on 16 vCPUs (AMD EPYC).", "phono3py and FourPhonon, phonon Boltzmann transport with three-phonon scattering and randomly sampled four-phonon processes, after a fit of force constants to given forces (14 atoms, 567 three-phonon q-points): 10 min on 16 vCPUs (AMD EPYC).", "Together these used 12 vCPU-hours."]}}